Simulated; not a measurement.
{"formula": "Ta4V2Ge3C3", "space_group": "C2/c", "property": "Bader charges", "method": {"name": "r²SCAN, with Bader's analysis of the density", "program": "our DFT code", "known_error": "In our tests on over 100 crystals, our DFT code's and VASP's mean charges of an element differed by 0.01 e in the median, and by about 0.3 e at most, in perchlorates, where our DFT code's match a calculation with all the electrons."}, "notes": ["A Bader charge is not an oxidation state: in a salt it's usually smaller, and in an alloy it also counts how the atoms share the space.", "Our own script averages the atoms' charges, and gives any maximum of the density on a bond between two like atoms of a non-metal or metalloid to those atoms.", "Electrons between the atoms, as in an electride, count as an atom's unless the density has a maximum there.", "The values leave out spin–orbit coupling."], "values": {"mean_charges_e": {"Ta": 1.53, "V": 1.25, "Ge": -0.92, "C": -1.95}, "mean_basin_volumes_Å3": {"Ta": 12.8, "V": 9.2, "Ge": 19.0, "C": 11.3}}, "structure": {"cell": {"a": 9.512, "b": 5.493, "c": 12.68, "beta": 104.45}, "sites": [["Ta", "8f", 0.115, 0.0851, 0.0953], ["Ta", "8f", 0.2191, 0.0826, 0.4047], ["V", "8f", 0.0546, 0.4176, 0.9168], ["Ge", "4e", 0, 0.8859, 0.25], ["Ge", "8f", 0.1515, 0.4318, 0.2504], ["C", "4c", 0.25, 0.25, 0], ["C", "8f", 0.0827, 0.2517, 0.5]], "relaxed_in": "r²SCAN", "starting_structure": "a calculated one from the Open Quantum Materials Database"}, "ground_state": {"method": "r²SCAN", "program": "our DFT code", "energy_above_hull_meV_per_atom": 14, "magnetic_order": "none"}, "run_times": {"this_property": ["Our DFT code, r²SCAN single point with Bader charges (24 atoms, 288 k-points): 28 s on 16 vCPUs (AMD EPYC)."]}}